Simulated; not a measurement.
{"formula": "Zr3Al", "space_group": "P6_3/mmc", "property": "optical response and colour of a metal", "method": {"name": "r²SCAN", "program": "dft", "known_error": "In our tests on 21 metals, its reflectance near 633 nm missed the measured one by 4 percentage points in the median, but by 19 to 28 in copper, TiN and AuAl₂, and in an earlier test by 38 in VN."}, "notes": ["The spectrum is that of independent particles, without local fields or spin–orbit coupling. The free electrons' damping isn't calculated, but taken as 0.1 eV. The transitions between bands are smeared by 0.1 eV, and their lifetimes, which would smooth peaks and dips, are left out.", "A reflectance is a flat surface's at normal incidence, and the colour is that of its mirror reflection in daylight. They and ε are means over polarisations. The film is free-standing and has that mean ε, and the sunlight is AM1.5G. The sphere is far smaller than the wavelength, and a value for a range is a mean over photon energy.", "The lowest plasmon is taken as the first energy at which ε₁ rises through zero with an ε₂ under 2, or under 5 if that zero is sharp. The strongest peak of energy loss can lie far higher. Over 8 eV ε₁ often grazes zero, so the plasmon can be many eV wide, and another zero could have counted. Its energy hasn't been tested against measurement."], "structure": {"cell": {"a": 6.204, "c": 5.061}, "sites": [["Zr", "6h", 0.8279, 0.6558, 0.25], ["Al", "2c", "1/3", "2/3", 0.25]], "relaxed_in": "r²SCAN", "starting_structure": "a calculated one from the Open Quantum Materials Database"}, "values": {"unscreened_plasma_energy_of_free_electrons_eV": 2.52, "least_unscreened_plasma_energy_over_polarisations_eV": 2.11, "polarisation_of_plasmon_and_onset": "along c", "lowest_plasmon_eV": 15.94, "interband_onset_eV": null, "reflectance_percent": {"450 nm": 57, "550 nm": 55, "633 nm": 55, "650 nm": 55}, "permittivity_at_633_nm": {"ε1": 2.1, "ε2": 24}, "interband_ε2": {"0.5 eV": 79, "0.75 eV": 53, "1 eV": 55, "1.25 eV": 43, "1.5 eV": 27, "2 eV": 24, "3 eV": 18, "5 eV": 6.5}, "colour_CIELAB": {"L*": 79, "a*": 1, "b*": -2, "C*": 2}, "sunlight_absorbed_by_an_opaque_piece_percent": 40, "daylight_through_a_10_nm_film_percent": 19, "width_of_hyperbolic_range_eV": 0.0, "absorption_of_a_small_sphere_in_water_um2_per_um3": {"400 to 700 nm": 12, "700 to 1350 nm": 4.4}, "mean_interband_ε2_from_800_to_2500_nm": 50}, "ground_state": {"method": "r²SCAN", "program": "dft", "energy_above_hull_meV_per_atom": 9, "magnetic_order": "none"}, "notes_on_the_results": {"notes": ["The free electrons' plasma energy is 2.52 eV (2.1 across c and 3.2 along c). The plasmon is given for light polarised along c, where the crystal conducts best. That polarisation's ε₁ first rises through zero at 0.78 eV, but with an ε₂ of 45 that is too damped to count as a plasmon. The lowest zero that is sharp, or has little loss, is the plasmon at 15.94 eV.", "Up to 8 eV, the mean ε₂ of the transitions between bands has a local peak of 8.2 at 6.8 eV. For light polarised along c, the ε₂ of the transitions between bands is already over 1 at 0.3 eV, the lowest energy that is looked at, so no onset is given. A clear window, in which it stays under 1 just above the plasmon, is looked for only where the plasmon lies under 5 eV.", "The absorption of a small sphere of it in water has no strong, clear peak between 0.5 and 5 eV, but rises to 79 μm² per μm³ by 5 eV. The sphere's plasmon needs ε₁ near −3.5 and a small ε₂.", "From 0.3 eV, the lowest energy that is looked at, to 0.78 eV, ε₁ is negative for one polarisation and positive for another, and that is the widest of several such stretches. But to count as hyperbolic it has to be larger in size than ε₂ in both, and no such range is 0.05 eV wide. Within that stretch it comes nearest at 0.30 eV, where ε is 41 + 102i across c and −33 + 113i along c.", "The remaining notes are on the crystal's structure and ground state.", "The crystal lies 9 meV per atom above another structure of this formula, one from the Materials Project in space group Pm-3m."]}, "run_times": {"this_property": ["r²SCAN single point with independent-particle optics (8 atoms, 441 k-points, 119 bands, k·p interpolation between the k-points): 75 s on 4 vCPUs (Intel Xeon)."]}}